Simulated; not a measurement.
{"formula": "C10H8Br2CuI2N2", "space_group": "C2/c", "property": "orbital make-up of the electronic states", "method": {"name": "r²SCAN+rVV10, with Löwdin's projections of the states", "program": "our DFT code", "known_error": "In our tests on 61 crystals, our DFT code and VASP agreed within 0.05 eV on a centre and 1 point on a share nine times in ten, but another choice of orbitals often changes a share by 10 to 60% of itself, and typically moves a centre by 0.1 eV, or by 0.3 for an early metal's d and 0.7 for a metal's p."}, "notes": ["Our DFT code projects the states on free atoms' orbitals, made orthogonal by Löwdin's method, and our own script averages over energy, so counts and shares are approximate.", "A shell's centre is the mean energy of the middle 80% of its filled states, over all its element's atoms, and its marks are the means around their 10% and 90% points. Its count includes its share of the bonds, so a formally empty shell has one too.", "Energies are from the valence-band top, and states are counted down to −12 eV. A shell may have gaps between its marks, so its centre is a mean and needn't be a level. Weight in a distant band can pull a mark far out, and the centre too.", "The shares of the highest filled and the lowest empty state are means over any states that are degenerate with them. Those within 0.3 eV can differ, since a flatter band nearby can outweigh that state.", "The rest of the states lies in shells that aren't named, such as most elements' outer s, or in no orbital, as between the atoms. Most metals' empty p shells aren't projected on, so their neighbours' counts and shares take in part of that weight.", "These states are calculated without spin–orbit coupling, which would split Br 4p and I 5p.", "The remaining notes are on the crystal's structure and ground state.", "Without a U, the gap in r²SCAN+rVV10 of a compound with moments on an open d shell can be several times too narrow.", "r²SCAN+rVV10 can choose the wrong magnetic order, or give one to a crystal that really has none."], "caution": "Some of these results are doubtful; see the notes after them.", "values": {"filled_shells": {"N 2p": {"electrons_per_atom": 3.6, "centre_eV": -6.0, "lower_mark_eV": -11.1, "upper_mark_eV": -2.3}, "H 1s": {"electrons_per_atom": 0.7, "centre_eV": -6.6, "lower_mark_eV": -10.6, "upper_mark_eV": -4.0}, "Cu 3d": {"electrons_per_atom": 9.4, "centre_eV": -2.61, "lower_mark_eV": -4.3, "upper_mark_eV": -1.3}, "C 2p": {"electrons_per_atom": 2.8, "centre_eV": -5.62, "lower_mark_eV": -10.3, "upper_mark_eV": -2.1}, "I 5p": {"electrons_per_atom": 4.9, "centre_eV": -2.2, "lower_mark_eV": -5.0, "upper_mark_eV": -1.1}, "Br 4p": {"electrons_per_atom": 5.6, "centre_eV": -1.56, "lower_mark_eV": -3.6, "upper_mark_eV": -0.8}}, "shares_within_0.3_eV_of_the_valence_band_top_percent": {"Br 4p": 45, "Cu 3d": 25, "N 2p": 15, "C 2p": 3, "I 5p": 3, "H 1s": 1, "the rest": 7}, "shares_within_0.3_eV_of_the_conduction_band_bottom_percent": {"Cu 3d": 45, "Br 4p": 30, "N 2p": 12, "C 2p": 2, "I 5p": 2, "H 1s": 1, "the rest": 7}, "shares_of_the_highest_filled_state_percent": {"Br 4p": 47, "Cu 3d": 24, "N 2p": 15, "C 2p": 4, "I 5p": 3, "H 1s": 1, "the rest": 6}, "shares_of_the_lowest_empty_state_percent": {"Cu 3d": 45, "Br 4p": 29, "N 2p": 12, "C 2p": 3, "I 5p": 2, "H 1s": 1, "the rest": 7}}, "structure": {"cell": {"a": 15.289, "b": 7.921, "c": 12.736, "beta": 109.16}, "sites": [["N", "8f", 0.1741, 0.0685, 0.0278], ["H", "8f", 0.0404, 0.3092, 0.5884], ["H", "8f", 0.052, 0.0428, 0.6928], ["H", "8f", 0.116, 0.3287, 0.4405], ["H", "8f", 0.2021, 0.0765, 0.4081], ["Cu", "4c", 0.25, 0.25, 0], ["C", "8f", 0.0784, 0.2037, 0.5706], ["C", "8f", 0.0842, 0.0543, 0.6292], ["C", "8f", 0.1201, 0.2145, 0.4889], ["C", "8f", 0.1328, 0.0797, 0.1049], ["C", "8f", 0.1675, 0.0756, 0.4701], ["I", "8f", 0.1409, 0.3109, 0.1896], ["Br", "8f", 0.1181, 0.354, 0.8499]], "relaxed_in": "r²SCAN+rVV10", "starting_structure": "a measured one from the Crystallography Open Database"}, "ground_state": {"method": "r²SCAN+rVV10", "program": "our DFT code", "energy_above_hull_meV_per_atom": 301, "magnetic_order": "antiferromagnetic"}, "notes_on_the_results": {"notes": ["What a shell has below the lowest energy that is counted, as in the 2s bands of N, O and F, is left out, so its count can be short. That limit may run through a band here, so the marks and centres of N 2p, H 1s and C 2p may depend on it."]}, "run_times": {"this_property": ["Our DFT code, r²SCAN+rVV10 single point with density of states (50 atoms, 48 k-points, 320-point k-mesh for the density of states, spin-polarised): 11 min on 16 vCPUs (Intel Xeon)."]}}